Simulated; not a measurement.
{"material": "CuAu(101) on SnO₂-ended BaSnO₃(001) (cubic perovskite structure)", "family": "metal films on oxides and halides", "design": {"metal": "CuAu(101)", "substrate": "BaSnO3(001):SnO2"}, "interface": "CuAu(101) on SnO₂-ended BaSnO₃(001) (cubic perovskite structure)", "metal_structure": "L1₀", "model": "A clean film on a clean face, at 0 K. It is strained to a common cell with at least six of its atoms to a layer, and never to a smaller one or a multiple of that, even where the two lattices match, so it usually meets the face at many different sites. The work of adhesion is the work to part them, or twice the metal's surface energy if that is less. The contact angle follows from it by the Young–Dupré equation.", "method": "r²SCAN+rVV10 with PAW at 450 eV, in the DFT code. The learned potential PET-MAD searched for the face's reconstruction and the film's placing, and DFT relaxed the lowest that it found, with the ceramic's lower half held and the film's outer layers rigid. There is no dipole correction. Each material's crystal and surface energy, and an insulator's band edges, were calculated once beforehand, and aren't among this design's timed runs.", "check_against_measurements": {"summary": "The work of adhesion was compared with published wetting, mostly read at second hand (Harding 1970, Ogino 1973, Li 1992, Gladkikh 2015, and others). Nearly all is of liquid drops, whose works were divided by 0.78, the median ratio of the liquids' measured tensions to the calculated surface energies. On 46 pairs, changes were 0.73 J/m² off, against 0.84 for predicting none, but changes of substrate alone were no better than predicting none, and Fe, Co and Ni on silica came out about 1 J/m² too low. So the least change is supported only for a change of metal. A single contact angle, fitted to all pairs, does better, at 0.60. Pairs that reacted in the laboratory were left out, though some are allowed here, such as Ti on MgO. The angle was not scored, and the height and the barrier are unchecked. Three pairs that were found later, on Y₂O₃ and BaTiO₃, were missed by 0.4 to 0.6 J/m², and leave those figures nearly as they are. Only 16 of the listed crystals were compared, so the rest are unchecked, as are films of Sb, Bi and compounds.", "properties": {"work of adhesion": {"bar": "missed, with an error in a change of 0.73 J/m² where at most 0.45 was allowed, and 73% of signs right where 80% were needed", "least_change_taken_as_resolved": "0.8 J/m²"}}, "failed": {"a work of adhesion's change between two substrates": "an error in a change of 0.68 J/m², against a bar of 0.45 and 0.60 for predicting no change"}}, "warnings": ["A barrier below about 1 eV may be no barrier at all, since r²SCAN's Fermi level stops near its own conduction edge, which lies up to 0.8 eV below HSE06's.", "The film is perfectly ordered, and none of its elements is let gather at a face. Its contact angle is only formal."], "caution": "Some of these results are doubtful; see the notes after them.", "work_of_adhesion_J_per_m2": 1.5, "work_to_part_J_per_m2": 1.5, "work_to_part_before_sides_relax_J_per_m2": 1.99, "work_to_part_by_PET_MAD_J_per_m2": 0.97, "given_back_as_sides_relax_J_per_m2": {"film": 0.17, "ceramic": 0.31}, "contact_angle_degrees": 86, "metal_surface_energy_J_per_m2": 1.41, "ceramic_surface_energy_mean_of_both_faces_J_per_m2": 1.4, "first_layer_above_highest_ceramic_atom_angstrom": 2.19, "first_layer_to_nearest_ceramic_atom": {"Au–Ba": {"least_angstrom": 4.64, "mean_angstrom": 4.98, "film_atoms": 4, "film_atoms_near_the_least": 3, "near_means_within_angstrom": 0.35}, "Au–O": {"least_angstrom": 3.21, "mean_angstrom": 3.26, "film_atoms": 4, "film_atoms_near_the_least": 4, "near_means_within_angstrom": 0.35}, "Au–Sn": {"least_angstrom": 2.66, "mean_angstrom": 3.07, "film_atoms": 4, "film_atoms_near_the_least": 3, "near_means_within_angstrom": 0.35}, "Cu–Ba": {"least_angstrom": 4.52, "mean_angstrom": 4.54, "film_atoms": 4, "film_atoms_near_the_least": 4, "near_means_within_angstrom": 0.35}, "Cu–O": {"least_angstrom": 2.07, "mean_angstrom": 2.08, "film_atoms": 4, "film_atoms_near_the_least": 4, "near_means_within_angstrom": 0.35}, "Cu–Sn": {"least_angstrom": 2.83, "mean_angstrom": 2.85, "film_atoms": 4, "film_atoms_near_the_least": 4, "near_means_within_angstrom": 0.35}}, "in_the_top_angstrom_of_a_cell_of_the_bare_face": "2 O and 1 Sn", "area_angstrom2": 50.9, "film_principal_strains": [0.0235, -0.0371], "angle_as_laid_between_film_shortest_in_plane_bond_and_face_shortest_repeat_degrees": 11.3, "k_mesh": [5, 3, 1], "electron_barrier_with_HSE06_edges_eV": 0.31, "ceramic_HSE06_gap_on_its_mesh_eV": 2.64, "barrier_range_over_the_middle_atoms_eV": 0.68, "barrier_definition": "The bulk's HSE06 conduction edge, lined up on the electrostatic potential at the slab's middle atoms, less the slab's r²SCAN+rVV10 Fermi level. The range is the span of those atoms' line-ups. That span is between single sites of a thin, relaxed slab, and isn't the mean's error. In 173 test designs the innermost atoms alone moved the mean by at most about 0.25 eV.", "bulk_HSE06_and_r2SCAN_edges_seconds_on_16_CPUs": 5, "crystals": ["CuAu is indexed in P4/mmm, with a = 2.845 Å, c = 3.533 Å, as DFT relaxed it. It started from the Crystallography Open Database's entry 9004223, which PET-MAD relaxed first."], "structure_relaxed_by_PET_MAD": {"cell_angstrom": [[4.118, 4.118, 0.0], [-8.237, 4.118, 0.0], [0.0, 0.0, 26.361]], "elements": ["Ba", "Ba", "Ba", "O", "O", "O", "Sn", "Sn", "Sn", "O", "O", "O", "O", "O", "O", "Ba", "Ba", "Ba", "O", "O", "O", "Sn", "Sn", "Sn", "O", "O", "O", "O", "O", "O", "Cu", "Cu", "Cu", "Cu", "Au", "Au", "Au", "Au", "Cu", "Cu", "Cu", "Cu", "Au", "Au", "Au", "Au", "Cu", "Cu", "Cu", "Cu", "Au", "Au", "Au", "Au", "Cu", "Cu", "Cu", "Cu", "Au", "Au", "Au", "Au"], "positions_angstrom": [[-4.118, 4.118, 5.596], [-4.118, 8.236, 5.596], [0.0, 4.118, 5.596], [-2.059, 6.178, 5.5], [2.059, 2.06, 5.5], [-2.059, 2.06, 5.5], [-2.059, 6.177, 7.538], [2.059, 2.059, 7.538], [-2.059, 2.059, 7.538], [-4.118, 6.177, 7.538], [0.0, 2.059, 7.538], [-4.118, 2.059, 7.538], [-2.059, 4.118, 7.538], [-6.178, 4.118, 7.538], [2.059, 4.118, 7.538], [-4.122, 4.12, 9.653], [0.019, -0.018, 9.597], [-0.025, 4.141, 9.597], [-2.061, 6.182, 9.733], [2.177, 1.939, 9.61], [-2.181, 2.185, 9.612], [-2.063, 6.182, 11.773], [2.0, 2.121, 11.635], [-2.005, 2.006, 11.64], [-4.164, 6.24, 11.923], [-0.002, 2.063, 11.347], [-4.08, 2.007, 11.927], [-2.012, 4.08, 11.926], [-6.23, 4.166, 11.926], [2.056, 4.122, 11.341], [-4.574, 6.704, 13.951], [-7.799, 9.779, 13.953], [-2.59, 8.688, 13.949], [-5.667, 11.911, 13.957], [-2.07, 6.181, 14.452], [-5.191, 9.305, 14.214], [-0.012, 8.244, 14.348], [-7.184, 7.18, 14.212], [-3.129, 5.145, 16.548], [-6.203, 8.256, 16.45], [-1.032, 7.243, 16.547], [-4.143, 10.317, 16.449], [-3.653, 7.768, 16.321], [-6.712, 10.826, 16.315], [-1.585, 9.818, 16.313], [-8.763, 8.76, 16.329], [-4.901, 6.954, 18.645], [-7.99, 10.043, 18.645], [-2.842, 9.013, 18.645], [-5.93, 12.102, 18.645], [-2.327, 6.439, 18.645], [-5.416, 9.528, 18.645], [-0.268, 8.498, 18.645], [-7.475, 7.469, 18.645], [-3.686, 5.739, 20.861], [-6.774, 8.828, 20.861], [-1.627, 7.798, 20.861], [-4.715, 10.887, 20.861], [-4.2, 8.313, 20.861], [-7.289, 11.402, 20.861], [-2.141, 10.372, 20.861], [-9.348, 9.342, 20.861]]}, "structure_relaxed_by_DFT": {"cell_angstrom": [[4.118, 4.118, 0.0], [-8.237, 4.118, 0.0], [0.0, 0.0, 26.361]], "elements": ["Ba", "Ba", "Ba", "O", "O", "O", "Sn", "Sn", "Sn", "O", "O", "O", "O", "O", "O", "Ba", "Ba", "Ba", "O", "O", "O", "Sn", "Sn", "Sn", "O", "O", "O", "O", "O", "O", "Cu", "Cu", "Cu", "Cu", "Au", "Au", "Au", "Au", "Cu", "Cu", "Cu", "Cu", "Au", "Au", "Au", "Au", "Cu", "Cu", "Cu", "Cu", "Au", "Au", "Au", "Au", "Cu", "Cu", "Cu", "Cu", "Au", "Au", "Au", "Au"], "positions_angstrom": [[-4.118, 4.118, 5.596], [-4.118, 8.236, 5.596], [0.0, 4.118, 5.596], [-2.059, 6.178, 5.5], [2.059, 2.06, 5.5], [-2.059, 2.06, 5.5], [-2.059, 6.177, 7.538], [2.059, 2.059, 7.538], [-2.059, 2.059, 7.538], [-4.118, 6.177, 7.538], [0.0, 2.059, 7.538], [-4.118, 2.059, 7.538], [-2.059, 4.118, 7.538], [-6.178, 4.118, 7.538], [2.059, 4.118, 7.538], [-4.116, 4.116, 9.68], [0.036, -0.037, 9.587], [-0.03, 4.149, 9.589], [-2.057, 6.174, 9.706], [2.196, 1.924, 9.59], [-2.19, 2.188, 9.591], [-2.054, 6.173, 11.758], [1.99, 2.128, 11.613], [-1.98, 1.98, 11.613], [-4.163, 6.224, 11.872], [0.005, 2.054, 11.259], [-4.064, 1.997, 11.874], [-2.0, 4.063, 11.869], [-6.222, 4.163, 11.865], [2.065, 4.113, 11.263], [-4.517, 6.673, 13.866], [-7.766, 9.715, 13.851], [-2.558, 8.629, 13.858], [-5.601, 11.883, 13.844], [-2.021, 6.135, 14.422], [-5.17, 9.285, 14.188], [0.04, 8.192, 14.318], [-7.114, 7.107, 14.192], [-3.052, 5.069, 16.508], [-6.133, 8.185, 16.428], [-0.955, 7.166, 16.508], [-4.072, 10.246, 16.428], [-3.596, 7.71, 16.234], [-6.65, 10.764, 16.229], [-1.522, 9.752, 16.232], [-8.699, 8.692, 16.224], [-4.952, 7.008, 18.56], [-8.041, 10.096, 18.56], [-2.893, 9.067, 18.56], [-5.982, 12.156, 18.56], [-2.378, 6.493, 18.56], [-5.467, 9.582, 18.56], [-0.319, 8.552, 18.56], [-7.526, 7.523, 18.56], [-3.737, 5.793, 20.776], [-6.826, 8.881, 20.776], [-1.678, 7.852, 20.776], [-4.767, 10.94, 20.776], [-4.252, 8.367, 20.776], [-7.341, 11.455, 20.776], [-2.193, 10.426, 20.776], [-9.4, 9.396, 20.776]]}, "notes_on_the_results": {"warnings": ["The ceramic's top, from which the height is taken, is at its highest O, and 0.22 Å above the bare face's. Of the atoms in its outer 1 Å, 4 of 6 O have risen by 0.21 to 0.22 Å, 1 of 3 Sn has risen by 0.13 Å and 2 of 6 O have sunk by 0.39 Å. The rest have kept their heights within 0.1 Å."]}, "run_times": ["search of a film's placings with PET-MAD (62 atoms): 115 s on 16 vCPUs (Intel Xeon).", "r²SCAN+rVV10 relaxation of a slab, 5 runs (30 to 62 atoms): 48 to 206 s each on 16 vCPUs (AMD EPYC, Intel Xeon).", "r²SCAN+rVV10 levels of a slab (62 atoms): 44 s on 16 vCPUs (AMD EPYC)."]}